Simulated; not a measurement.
{"formula": "V2O3F", "space_group": "Amm2", "property": "effective masses", "method": {"name": "r²SCAN+U without spin–orbit coupling or phonons, as the bare bands' conductivity masses, averaged over each edge's carriers at 300 K", "program": "The DFT code and BoltzTraP2 26.3.1"}, "notes": ["A carrier's mass is the harmonic mean over directions.", "The distance to the next band is the least at one k-point, among the states within 0.1 eV of the edge.", "A density-of-states mass is that of one band with both spins which would hold as many carriers.", "The moments are held in their order, which a real crystal may have lost at 300 K. Another order, even of nearly the same energy, can halve or double a heavy mass.", "These masses can depend strongly on the U, and with the same U two codes differed by a quarter in one of our tests. Real carriers in such a crystal may hop as small polarons, which are left out.", "Coordinates of k are in the reciprocal axes of the conventional cell.", "The remaining notes are on the crystal's structure and ground state.", "In our tests on oxides, the gap in r²SCAN with a U missed measured ones by 0.5 eV on average, and was about as often too wide as too narrow.", "r²SCAN+U can choose the wrong magnetic order, or give one to a crystal that really has none."], "caution": "Some of these results are doubtful; see the notes after them.", "structure": {"cell": {"a": 8.885, "b": 6.28, "c": 6.844}, "sites": [["V", "2a", 0, 0, 0], ["V", "2b", 0.5, 0, 0.4529], ["V", "4c", 0.1671, 0, 0.4469], ["V", "4c", 0.3329, 0, 0.898], ["O", "2a", 0, 0, 0.2524], ["O", "4c", 0.334, 0, 0.6435], ["O", "4e", 0.5, 0.1937, 0.9438], ["O", "8f", 0.1663, 0.1934, 0.9483], ["F", "2a", 0, 0, 0.6419], ["F", "4c", 0.3325, 0, 0.2513]], "relaxed_in": "r²SCAN+U (U = 1 eV on V)", "starting_structure": "a calculated one from the Materials Project"}, "values": {"electron_mass_mₑ": 6.1, "electron_masses_by_direction_mₑ": {"along b": 3.1, "along c": 6.8, "along a": 41}, "electron_density_of_states_mass_mₑ": 8.1, "effective_density_of_conduction_states_at_300_K_per_cm3": 5.7e+20, "conduction_bottom_at": "near k = (0.13, 0.42, 0)", "distance_to_the_next_conduction_band_of_its_spin_eV": 0.09, "distance_to_the_conduction_bottom_of_the_other_spin_eV": 1.11, "hole_mass_mₑ": 2.8, "hole_masses_by_direction_mₑ": {"along c": 1.7, "along b": 2.8, "along a": 9.1}, "hole_density_of_states_mass_mₑ": 1.8, "effective_density_of_valence_states_at_300_K_per_cm3": 6.2e+19, "valence_top_at": "zone-boundary point k = (0.5, 0, 1)", "distance_to_the_next_valence_band_of_its_spin_eV": 0.01, "distance_to_the_valence_top_of_the_other_spin_eV": 1.87}, "ground_state": {"method": "r²SCAN+U", "program": "dft", "energy_above_hull_meV_per_atom": 2, "magnetic_order": "ferromagnetic"}, "notes_on_the_results": {"notes": ["The gap of these bands, 0.74 eV, is well under HSE06's, 2.12, but HSE06 can overstate the gaps of such compounds, so either may be the nearer."], "on_the_method": {"known_error": "We have no test on magnets or on bands as narrow as its electrons', whose masses depend strongly on the functional and the U, and whose real carriers often hop as small polarons."}}, "run_times": {"this_property": ["r²SCAN+U single point with band energies, 6 runs (18 atoms, 192 k-points, spin-polarised): from 12 s (bands at 1 k-point) to 2.2 min (bands at 175 k-points) on 16 vCPUs, summing to 6.8 min.", "BoltzTraP2, band interpolation and Boltzmann transport (18 atoms, 10 bands, 479 irreducible k-points): 12 s on 4 vCPUs (AMD EPYC).", "Together these used 1.8 vCPU-hours."]}}